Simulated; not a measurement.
{"formula": "BaAsSe3", "space_group": "P2_1/c", "property": "infrared spectrum", "method": {"name": "r²SCAN+rVV10, from the harmonic vibrations at Γ and the Born charges, with the response to a field in r²SCAN", "program": "dft", "known_error": "In our tests of r²SCAN on 200 measured infrared and Raman lines of 41 crystals, half of the frequencies were within 1.6% and nine in ten within 7%, soft ones worst, but no intensity was compared with a measurement."}, "notes": ["By symmetry, the optical modes are 15Ag + 15Bg, seen in Raman spectra alone; and 14Au + 13Bu, seen in infrared spectra alone.", "Only a few kinds of bond are examined in naming a mode's motion, so it may also stretch others.", "The lines are at their harmonic, transverse frequencies. Stability away from Γ wasn't calculated. Intensities are areas, averaged over directions and for a mole of the formula as it's written. A relative one has the largest as 100, and is null where symmetry forbids the line. Brackets give the direction of the field that is absorbed. Only the main shares of the kinetic energy are given.", "The remaining notes are on the crystal's structure and ground state.", "The gap in r²SCAN+rVV10 is typically 20 to 30% too narrow, by our tests."], "values": {"infrared_active_lines": 27, "strongest_line_cm-1": 305, "its_intensity_km_per_mol": 103, "total_intensity_km_per_mol": 557, "highest_polar_longitudinal_frequency_cm-1": 324, "lines": [{"frequency_cm-1": 45, "symmetry": "Ag", "relative_intensity": null, "raman_active": true, "kinetic_energy": "Se 48%, Ba 48%"}, {"frequency_cm-1": 48, "symmetry": "Bg", "relative_intensity": null, "raman_active": true, "kinetic_energy": "Se 56%, Ba 37%", "motion": "turns As₂Se₆ groups"}, {"frequency_cm-1": 49, "symmetry": "Bu (⊥ b)", "relative_intensity": 8, "raman_active": false, "kinetic_energy": "Se 55%, As 25%, Ba 20%", "motion": "shifts As₂Se₆ groups"}, {"frequency_cm-1": 49, "symmetry": "Au (∥ b)", "relative_intensity": 0, "raman_active": false, "kinetic_energy": "Se 55%, As 25%, Ba 19%", "motion": "shifts As₂Se₆ groups"}, {"frequency_cm-1": 52, "symmetry": "Ag", "relative_intensity": null, "raman_active": true, "kinetic_energy": "Se 47%, Ba 46%"}, {"frequency_cm-1": 57, "symmetry": "Au (∥ b)", "relative_intensity": 0, "raman_active": false, "kinetic_energy": "Ba 49%, Se 49%"}, {"frequency_cm-1": 61, "symmetry": "Ag", "relative_intensity": null, "raman_active": true, "kinetic_energy": "Ba 75%, Se 23%"}, {"frequency_cm-1": 62, "symmetry": "Bg", "relative_intensity": null, "raman_active": true, "kinetic_energy": "Se 60%, Ba 33%"}, {"frequency_cm-1": 63, "symmetry": "Bu (⊥ b)", "relative_intensity": 8, "raman_active": false, "kinetic_energy": "Se 68%, Ba 20%", "motion": "bends As₂Se₆ groups"}, {"frequency_cm-1": 66, "symmetry": "Bg", "relative_intensity": null, "raman_active": true, "kinetic_energy": "Ba 50%, Se 46%"}, {"frequency_cm-1": 67, "symmetry": "Ag", "relative_intensity": null, "raman_active": true, "kinetic_energy": "Se 71%, Ba 27%", "motion": "turns As₂Se₆ groups"}, {"frequency_cm-1": 71, "symmetry": "Au (∥ b)", "relative_intensity": 1, "raman_active": false, "kinetic_energy": "Se 56%, As 41%", "motion": "shifts As₂Se₆ groups"}, {"frequency_cm-1": 75, "symmetry": "Au (∥ b)", "relative_intensity": 6, "raman_active": false, "kinetic_energy": "Se 81%", "motion": "bends As₂Se₆ groups"}, {"frequency_cm-1": 75, "symmetry": "Bu (⊥ b)", "relative_intensity": 7, "raman_active": false, "kinetic_energy": "Ba 50%, Se 46%"}, {"frequency_cm-1": 80, "symmetry": "Bu (⊥ b)", "relative_intensity": 23, "raman_active": false, "kinetic_energy": "Ba 47%, Se 35%, As 18%"}, {"frequency_cm-1": 81, "symmetry": "Au (∥ b)", "relative_intensity": 8, "raman_active": false, "kinetic_energy": "Ba 71%, Se 25%"}, {"frequency_cm-1": 83, "symmetry": "Bg", "relative_intensity": null, "raman_active": true, "kinetic_energy": "Se 67%, Ba 30%"}, {"frequency_cm-1": 84, "symmetry": "Au (∥ b)", "relative_intensity": 18, "raman_active": false, "kinetic_energy": "Ba 52%, Se 38%"}, {"frequency_cm-1": 87, "symmetry": "Ag", "relative_intensity": null, "raman_active": true, "kinetic_energy": "Se 72%, Ba 19%", "motion": "turns As₂Se₆ groups"}, {"frequency_cm-1": 90, "symmetry": "Bg", "relative_intensity": null, "raman_active": true, "kinetic_energy": "Ba 53%, Se 41%"}, {"frequency_cm-1": 92, "symmetry": "Bg", "relative_intensity": null, "raman_active": true, "kinetic_energy": "Se 48%, Ba 46%"}, {"frequency_cm-1": 93, "symmetry": "Bu (⊥ b)", "relative_intensity": 17, "raman_active": false, "kinetic_energy": "Se 64%, Ba 27%", "motion": "bends As₂Se₆ groups"}, {"frequency_cm-1": 93, "symmetry": "Ag", "relative_intensity": null, "raman_active": true, "kinetic_energy": "Se 63%, Ba 28%"}, {"frequency_cm-1": 99, "symmetry": "Au (∥ b)", "relative_intensity": 1, "raman_active": false, "kinetic_energy": "Se 83%, Ba 15%", "motion": "bends As₂Se₆ groups"}, {"frequency_cm-1": 102, "symmetry": "Bu (⊥ b)", "relative_intensity": 16, "raman_active": false, "kinetic_energy": "Se 86%", "motion": "bends As₂Se₆ groups"}, {"frequency_cm-1": 102, "symmetry": "Bu (⊥ b)", "relative_intensity": 14, "raman_active": false, "kinetic_energy": "Se 70%, Ba 28%", "motion": "bends As₂Se₆ groups"}, {"frequency_cm-1": 104, "symmetry": "Bg", "relative_intensity": null, "raman_active": true, "kinetic_energy": "Se 83%", "motion": "bends As₂Se₆ groups"}, {"frequency_cm-1": 105, "symmetry": "Au (∥ b)", "relative_intensity": 2, "raman_active": false, "kinetic_energy": "Se 64%, Ba 32%", "motion": "bends As₂Se₆ groups"}, {"frequency_cm-1": 105, "symmetry": "Ag", "relative_intensity": null, "raman_active": true, "kinetic_energy": "Se 79%", "motion": "bends As₂Se₆ groups"}, {"frequency_cm-1": 106, "symmetry": "Ag", "relative_intensity": null, "raman_active": true, "kinetic_energy": "Se 85%", "motion": "bends As₂Se₆ groups"}, {"frequency_cm-1": 114, "symmetry": "Bg", "relative_intensity": null, "raman_active": true, "kinetic_energy": "Se 86%", "motion": "bends As₂Se₆ groups"}, {"frequency_cm-1": 114, "symmetry": "Au (∥ b)", "relative_intensity": 0, "raman_active": false, "kinetic_energy": "Se 88%", "motion": "bends As₂Se₆ groups"}, {"frequency_cm-1": 117, "symmetry": "Bu (⊥ b)", "relative_intensity": 35, "raman_active": false, "kinetic_energy": "Se 78%", "motion": "bends As₂Se₆ groups"}, {"frequency_cm-1": 118, "symmetry": "Bg", "relative_intensity": null, "raman_active": true, "kinetic_energy": "Se 76%, Ba 18%", "motion": "bends As₂Se₆ groups"}, {"frequency_cm-1": 119, "symmetry": "Ag", "relative_intensity": null, "raman_active": true, "kinetic_energy": "Se 81%, Ba 17%", "motion": "bends As₂Se₆ groups"}, {"frequency_cm-1": 128, "symmetry": "Ag", "relative_intensity": null, "raman_active": true, "kinetic_energy": "Se 81%", "motion": "bends As₂Se₆ groups"}, {"frequency_cm-1": 129, "symmetry": "Bg", "relative_intensity": null, "raman_active": true, "kinetic_energy": "Se 84%", "motion": "bends As₂Se₆ groups"}, {"frequency_cm-1": 130, "symmetry": "Au (∥ b)", "relative_intensity": 0, "raman_active": false, "kinetic_energy": "Se 90%", "motion": "bends As₂Se₆ groups"}, {"frequency_cm-1": 131, "symmetry": "Bu (⊥ b)", "relative_intensity": 49, "raman_active": false, "kinetic_energy": "Se 69%, Ba 16%, As 16%", "motion": "bends As₂Se₆ groups"}, {"frequency_cm-1": 138, "symmetry": "Bu (⊥ b)", "relative_intensity": 11, "raman_active": false, "kinetic_energy": "Se 70%, As 19%", "motion": "bends As₂Se₆ groups"}, {"frequency_cm-1": 140, "symmetry": "Ag", "relative_intensity": null, "raman_active": true, "kinetic_energy": "Se 78%, Ba 16%", "motion": "bends As₂Se₆ groups"}, {"frequency_cm-1": 142, "symmetry": "Au (∥ b)", "relative_intensity": 62, "raman_active": false, "kinetic_energy": "Se 65%, As 25%", "motion": "bends As₂Se₆ groups"}, {"frequency_cm-1": 143, "symmetry": "Bg", "relative_intensity": null, "raman_active": true, "kinetic_energy": "Se 82%", "motion": "bends As₂Se₆ groups"}, {"frequency_cm-1": 194, "symmetry": "Ag", "relative_intensity": null, "raman_active": true, "kinetic_energy": "Se 84%, As 16%"}, {"frequency_cm-1": 194, "symmetry": "Bg", "relative_intensity": null, "raman_active": true, "kinetic_energy": "Se 84%, As 16%"}, {"frequency_cm-1": 226, "symmetry": "Au (∥ b)", "relative_intensity": 26, "raman_active": false, "kinetic_energy": "Se 79%, As 21%", "motion": "stretches As–Se symmetrically"}, {"frequency_cm-1": 227, "symmetry": "Bu (⊥ b)", "relative_intensity": 26, "raman_active": false, "kinetic_energy": "Se 81%, As 19%", "motion": "stretches As–Se symmetrically"}, {"frequency_cm-1": 289, "symmetry": "Bg", "relative_intensity": null, "raman_active": true, "kinetic_energy": "As 80%, Se 20%", "motion": "stretches As–Se symmetrically"}, {"frequency_cm-1": 289, "symmetry": "Ag", "relative_intensity": null, "raman_active": true, "kinetic_energy": "As 81%, Se 19%", "motion": "stretches As–Se symmetrically"}, {"frequency_cm-1": 303, "symmetry": "Ag", "relative_intensity": null, "raman_active": true, "kinetic_energy": "As 65%, Se 35%", "motion": "stretches As–Se antisymmetrically"}, {"frequency_cm-1": 304, "symmetry": "Bg", "relative_intensity": null, "raman_active": true, "kinetic_energy": "As 66%, Se 34%", "motion": "stretches As–Se antisymmetrically"}, {"frequency_cm-1": 305, "symmetry": "Bu (⊥ b)", "relative_intensity": 100, "raman_active": false, "kinetic_energy": "As 63%, Se 37%", "motion": "stretches As–Se antisymmetrically"}, {"frequency_cm-1": 307, "symmetry": "Au (∥ b)", "relative_intensity": 5, "raman_active": false, "kinetic_energy": "As 62%, Se 38%", "motion": "stretches As–Se antisymmetrically"}, {"frequency_cm-1": 311, "symmetry": "Ag", "relative_intensity": null, "raman_active": true, "kinetic_energy": "As 67%, Se 33%", "motion": "stretches As–Se antisymmetrically"}, {"frequency_cm-1": 315, "symmetry": "Au (∥ b)", "relative_intensity": 33, "raman_active": false, "kinetic_energy": "As 62%, Se 37%", "motion": "stretches As–Se antisymmetrically"}, {"frequency_cm-1": 318, "symmetry": "Bu (⊥ b)", "relative_intensity": 62, "raman_active": false, "kinetic_energy": "As 64%, Se 36%", "motion": "stretches As–Se antisymmetrically"}, {"frequency_cm-1": 318, "symmetry": "Bg", "relative_intensity": null, "raman_active": true, "kinetic_energy": "As 66%, Se 34%", "motion": "stretches As–Se antisymmetrically"}]}, "structure": {"cell": {"a": 7.187, "b": 8.158, "c": 12.392, "beta": 124.15}, "sites": [["Ba", "4e", 0.207, 0.1025, 0.2495], ["As", "4e", 0.1257, 0.614, 0.067], ["Se", "4e", 0.1269, 0.1938, 0.9536], ["Se", "4e", 0.2936, 0.7083, 0.965], ["Se", "4e", 0.3602, 0.5047, 0.2722]], "relaxed_in": "r²SCAN+rVV10", "starting_structure": "a calculated one from the Alexandria database"}, "ground_state": {"method": "r²SCAN+rVV10", "program": "dft", "energy_above_hull_meV_per_atom": 11, "magnetic_order": "none"}, "notes_on_the_results": {"notes": ["The Born charges, as means over directions and each element's atoms, are 2.64 for Ba, 1.85 for As and −1.50 for Se. A line's dipole needn't follow from the mean Born charges, since their principal values run from −2.09 to −0.93 for Se."]}, "run_times": {"this_property": ["r²SCAN+rVV10 finite-difference Γ-point phonons with their ground state (20 atoms, 24 k-points): 5.9 min on 16 vCPUs (Intel Xeon).", "r²SCAN DFPT permittivity and Born charges with their ground state (20 atoms, 24 k-points, further k-points of its own for the field's response): 40 s on 16 vCPUs (AMD EPYC).", "Together these used 1.7 vCPU-hours."]}}